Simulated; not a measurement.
{"reaction": "[ScF3]2 → 2 ScF3", "what": "Splitting the dimer of scandium trifluoride, in the gas", "about": "Each species is calculated as one uncharged molecule in vacuum, in its lowest form found, whatever its form in a real solid, liquid or vapour. Molecules are chosen to fill series, and some have never been made.", "series": ["Splitting the dimer of MF3, in the gas", "Splitting the dimer of ScZ3, in the gas"], "method": {"program": "The DFT code, in Gaussian basis sets, with all electrons and scalar relativity (X2C).", "structures": "Shapes, conformers and spins were searched with the learned potential OrbMol-v2. The lowest few of each spin were then relaxed in PBE0-D3(BJ), which also gave the harmonic vibrations. That used x2c-TZVPPall on C and H, and the energies' basis on other atoms.", "energies": "Single points on those structures, each with a search for lower electronic states, in x2c-TZVPPall (quadruple zeta from K on) with added diffuse functions, and with no counterpoise correction. Open shells are unrestricted, and so is a singlet where that lowers it. Each species has the spin that is lowest in ωB97M-V, which is the main method. ωB97M(2) is a double hybrid.", "CCSD(T)": "On restricted Hartree–Fock orbitals, in x2c-TZVPPall, plus MP2's change on going to x2c-QZVPPall with added diffuse functions. Hf to Hg instead have cc-pwCVTZ-PP and cc-pwCVQZ-PP, with core potentials. The valence is correlated, with any shells just under it, and the rest is frozen. It isn't extrapolated to a complete basis.", "thermal_terms": "An ideal gas at 1 bar, of rigid rotors with PBE0-D3(BJ)'s unscaled harmonic vibrations. The entropy of modes under about 100 cm⁻¹ is damped by Grimme's formula. Only one conformer counts, so entropies and free energies of floppy molecules are rough. All the methods share these terms, and the spin–orbit shift.", "charges_and_bond_orders": "Intrinsic charges and spin populations come from the DFT code's own form of intrinsic atomic orbitals, and bond orders are Wiberg–Mayer indices in similar orbitals.", "spin_orbit_coupling": "Only degenerate radicals' first-order lowering is counted, from their PBE0 orbitals, or for a free atom from the DFT code's built-in PBE atom."}, "check_against_measurements": "This reaction counts as unchecked, as the check had too few cases like it. On 20 measured enthalpies of splitting dimers (halides of Li, Na, K, Al, Ga, In, Sn and Fe, and Al2Me6), ωB97M-V is off by a mean of 5 kJ/mol (3.1%), and passes the marks that were set beforehand.", "check_of_the_search": "Of 139 random reactions that were searched again, with 2.5 times the effort and other random starts, 0 of 263 species and 2 of 32 saddles came out over 4 kJ/mol lower. The largest fall in a barrier was 41 kJ/mol (13%). The reaction enthalpies moved by a mean of 0.1 kJ/mol (0.04%). That leaves out 1 whose repeat hadn't ended.", "products_less_reactants": {"enthalpy_at_298_K_kJ_per_mol": {"ωB97M-V": 238.4, "PBE0-D3(BJ)": 231.6, "r²SCAN-D4": 237.9, "ωB97M(2)": 247.0, "CCSD(T)": 263.1}, "agreement": "The 5 values agree on its sign. They span 32 kJ/mol, or 13% of ωB97M-V's.", "its_parts_kJ_per_mol": {"ωB97M-V electronic energy": 243.9, "spin–orbit shift": 0.0, "PBE0-D3(BJ) zero-point energy": -5.9, "heating to 298 K": 0.5}, "PBE0-D3(BJ)_entropy_at_298_K_J_per_mol_K": 169, "ωB97M-V_Gibbs_energy_at_1_bar_kJ_per_mol": {"298 K": 188, "500 K": 152, "700 K": 118}, "D3(BJ)_dispersion's_part_of_PBE0's_value_kJ_per_mol": 7.3}, "ceilings_on_the_rate": {"method": "A rough ceiling, as no path was searched: the equilibrium constant, times the rate at which the two products would rejoin if every collision of hard spheres 5 Å across did so, and at most kT/h. A barrier to rejoining, a change of spin or the need to line up makes the real rate lower, perhaps by powers of ten. It's the forward rate alone, in the high-pressure limit, so a small molecule at a reactor's pressure can be far slower, and a surface far faster. The rates aren't checked against measurements, and an error of 10 kJ/mol changes one 8-fold at 300 °C. The methods share their entropies, whose error can be tenfold too, and isn't in the spread.", "200 °C": {"log10_of_the_rate_per_s": {"ωB97M-V": -7.9, "PBE0-D3(BJ)": -7.2, "r²SCAN-D4": -7.9, "ωB97M(2)": -8.9, "CCSD(T)": -10.7}, "spread_across_methods_in_powers_of_ten": 3.5, "in_ωB97M-V": {"set_by": "the products' parting", "ΔH_kJ_per_mol": 236, "log10_of_the_prefactor_of_exp(−ΔH/RT)_per_s": 18.1}}, "300 °C": {"log10_of_the_rate_per_s": {"ωB97M-V": -3.4, "PBE0-D3(BJ)": -2.7, "r²SCAN-D4": -3.3, "ωB97M(2)": -4.1, "CCSD(T)": -5.6}, "spread_across_methods_in_powers_of_ten": 2.9, "in_ωB97M-V": {"set_by": "the products' parting", "ΔH_kJ_per_mol": 234, "log10_of_the_prefactor_of_exp(−ΔH/RT)_per_s": 18.0}}, "400 °C": {"log10_of_the_rate_per_s": {"ωB97M-V": -0.2, "PBE0-D3(BJ)": 0.4, "r²SCAN-D4": -0.1, "ωB97M(2)": -0.8, "CCSD(T)": -2.1}, "spread_across_methods_in_powers_of_ten": 2.4, "in_ωB97M-V": {"set_by": "the products' parting", "ΔH_kJ_per_mol": 233, "log10_of_the_prefactor_of_exp(−ΔH/RT)_per_s": 17.9}}}, "species": [{"species": "[ScF3]2", "name": "scandium trifluoride dimer", "formula": "F6Sc2", "spin": "singlet", "starts_relaxed": {"by the learned potential": 56, "by DFT, until clearly higher": 4}, "in_PBE0-D3(BJ)": {"bonds_to_the_centre": [{"ligand": "F", "count": 2, "binds": "bridging", "distances_Å": {"Sc–F": [2.03, 2.031]}, "sum_of_those_bonds'_orders": 0.78, "ligand's_intrinsic_charge_e": -0.57}, {"ligand": "F", "count": 4, "distances_Å": {"Sc–F": 1.825}, "bond_order": 0.82, "relaxed_force_constant_N_per_m": 376, "ligand's_intrinsic_charge_e": -0.53}], "angles_degrees": {"F–Sc–F": [77, 114, 117]}, "distance_between_the_centres_Å": 3.185, "bond_order_between_the_centres": 0.0, "centre's_charge_e": {"intrinsic": 1.63, "Bader": 2.21}, "dipole_moment_D": 0.01, "highest_filled_level_eV": -11.44, "orbital_gap_eV": 9.24, "zero_point_energy_kJ_per_mol": 35.8, "entropy_at_298_K_J_per_mol_K": 427, "strongest_harmonic_infrared_bands_[cm⁻¹,km/mol]": [[106, 64], [451, 185], [484, 318], [671, 354], [735, 554]], "atoms_Å": "Sc 0.000 0.000 0.000; F -0.040 -0.448 -1.980; F 1.335 1.147 0.483; F -1.644 0.296 0.734; Sc 0.513 -2.402 -2.028; F 0.553 -1.953 -0.049; F -0.821 -3.549 -2.511; F 2.156 -2.702 -2.763"}}, {"species": "ScF3", "name": "scandium trifluoride", "formula": "F3Sc", "spin": "singlet", "starts_relaxed": {"by the learned potential": 16, "by DFT, until clearly higher": 3}, "in_PBE0-D3(BJ)": {"bonds_to_the_centre": [{"ligand": "F", "count": 3, "distances_Å": {"Sc–F": 1.838}, "bond_order": 0.78, "relaxed_force_constant_N_per_m": 362, "ligand's_intrinsic_charge_e": -0.56}], "angles_degrees": {"F–Sc–F": [120]}, "centre's_charge_e": {"intrinsic": 1.68, "Bader": 2.2}, "dipole_moment_D": 0.0, "highest_filled_level_eV": -11.2, "orbital_gap_eV": 8.62, "zero_point_energy_kJ_per_mol": 14.9, "entropy_at_298_K_J_per_mol_K": 298, "strongest_harmonic_infrared_bands_[cm⁻¹,km/mol]": [[168, 29], [723, 611]], "atoms_Å": "Sc 0.000 0.000 0.000; F 0.886 -1.075 -1.199; F 0.022 1.825 -0.213; F -0.907 -0.750 1.411"}}], "notes_on_the_results": {"remarks": ["The dimer is bridged by 2 F."]}, "run_times": ["search over shapes, conformers and spins, with the learned potential OrbMol-v2, 2 runs (4 to 8 atoms): 17 to 54 s each on 4 vCPUs (AMD EPYC).", "PBE0-D3(BJ) relaxations and vibrations, in the DFT code, 2 runs (4 to 8 atoms): 56 to 733 s each on 4 vCPUs (AMD EPYC).", "single points in four functionals, with PBE0's charges and bond orders, in the DFT code, 2 runs (4 to 8 atoms): 19 to 104 s each on 4 vCPUs (AMD EPYC).", "CCSD(T) in a triple-zeta basis, and MP2 in a quadruple-zeta one, in the DFT code (8 atoms): 154 s on 16 vCPUs (AMD EPYC).", "CCSD(T) in a triple-zeta basis, and MP2 in a quadruple-zeta one, in the DFT code (4 atoms): 18 s on 8 vCPUs (AMD EPYC)."]}